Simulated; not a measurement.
{"formula": "La2Cu5Al12", "space_group": "R-3m", "property": "optical response and colour of a metal", "method": {"name": "r²SCAN", "program": "dft", "known_error": "In our tests on 21 metals, its reflectance near 633 nm missed the measured one by 4 percentage points in the median, but by 19 to 28 in copper, TiN and AuAl₂, and in an earlier test by 38 in VN."}, "notes": ["The spectrum is that of independent particles, without local fields or spin–orbit coupling. The free electrons' damping isn't calculated, but taken as 0.1 eV. The transitions between bands are smeared by 0.1 eV, and their lifetimes, which would smooth peaks and dips, are left out.", "A reflectance is a flat surface's at normal incidence, and the colour is that of its mirror reflection in daylight. They and ε are means over polarisations. The film is free-standing and has that mean ε, and the sunlight is AM1.5G. The sphere is far smaller than the wavelength, and a value for a range is a mean over photon energy.", "r²SCAN puts the filled d bands of Cu too high, so any transitions from them begin too low, in a true metal by some tenths of an eV. r²SCAN misplaces the f levels of La, so the transitions from or to them are unreliable.", "The lowest plasmon is taken as the first energy at which ε₁ rises through zero with an ε₂ under 2, or under 5 if that zero is sharp. The strongest peak of energy loss can lie far higher. Over 8 eV ε₁ often grazes zero, so the plasmon can be many eV wide, and another zero could have counted. Its energy hasn't been tested against measurement."], "values": {"unscreened_plasma_energy_of_free_electrons_eV": 3.77, "least_unscreened_plasma_energy_over_polarisations_eV": 3.45, "polarisation_of_plasmon_and_onset": "along c", "lowest_plasmon_eV": 14.65, "interband_onset_eV": null, "reflectance_percent": {"450 nm": 66, "550 nm": 69, "633 nm": 72, "650 nm": 72}, "permittivity_at_633_nm": {"ε1": -17, "ε2": 29}, "interband_ε2": {"0.5 eV": 140, "0.75 eV": 82, "1 eV": 52, "1.25 eV": 44, "1.5 eV": 45, "2 eV": 28, "3 eV": 14, "5 eV": 6.9}, "plasmonic_quality_−ε1/ε2_at_633_nm": 0.59, "colour_CIELAB": {"L*": 87, "a*": 0, "b*": 3, "C*": 3}, "sunlight_absorbed_by_an_opaque_piece_percent": 29, "daylight_through_a_10_nm_film_percent": 16, "width_of_hyperbolic_range_eV": 0.0, "absorption_of_a_small_sphere_in_water_um2_per_um3": {"400 to 700 nm": 11, "700 to 1350 nm": 3.0}, "mean_interband_ε2_from_800_to_2500_nm": 65}, "structure": {"cell": {"a": 9.076, "c": 13.27}, "sites": [["La", "6c", 0, 0, 0.3451], ["Cu", "6c", 0, 0, 0.0972], ["Cu", "9d", 0.5, 0, 0.5], ["Al", "18f", 0.2861, 0, 0], ["Al", "18h", 0.1604, 0.8396, 0.1798]], "relaxed_in": "r²SCAN", "starting_structure": "a calculated one from the Alexandria database"}, "ground_state": {"method": "r²SCAN", "program": "dft", "energy_above_hull_meV_per_atom": 77, "magnetic_order": "none"}, "notes_on_the_results": {"notes": ["The free electrons' plasma energy is 3.77 eV (3.4 across c and 4.3 along c). The plasmon is given for light polarised along c, where the crystal conducts best. With the transitions between bands, the lowest plasmon lies at 14.65 eV, where that polarisation's ε₁ rises through zero and ε₂, with the free electrons' part, is 0.39.", "For light polarised along c, the ε₂ of the transitions between bands is already over 1 at 0.3 eV, the lowest energy that is looked at, so no onset is given. A clear window, in which it stays under 1 just above the plasmon, is looked for only where the plasmon lies under 5 eV.", "At 633 nm, depending on the polarisation, it reflects 70% across c and 75% along c, a contrast of 5 points.", "The absorption of a small sphere of it in water has no strong, clear peak between 0.5 and 5 eV, but rises to 70 μm² per μm³ by 5 eV. The sphere's plasmon needs ε₁ near −3.5 and a small ε₂."]}, "run_times": {"this_property": ["r²SCAN single point with independent-particle optics (19 atoms, 200 k-points, 198 bands, k·p interpolation between the k-points): 2.4 min on 4 vCPUs (Intel Xeon)."]}}